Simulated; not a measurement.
{"formula": "C14H20O5", "space_group": "P2_1", "property": "electric field gradients and quadrupole couplings", "method": {"name": "r²SCAN+rVV10", "program": "dft", "known_error": "In our tests on 74 crystals, 83 quadrupole couplings of various elements lay typically 10% from the measured ones, and within 25% four times in five, though small ones can be far off."}, "notes": ["The gradients are for atoms at rest. Vzz is the tensor's principal value of largest size. A coupling is the size of eQVzz/h, for the isotope's tabulated quadrupole moment Q (Stone, IAEA, INDC(NDS)-0833, 2021). A site's number counts its element's sites in the structure's order.", "Our tests had no ²H. Where water or a CH₃, NH₃ or NH₄ group turns, a measured coupling is an average, and can be far smaller.", "The remaining notes are on the crystal's structure and ground state.", "In a crystal of molecules, the gap in r²SCAN+rVV10 was typically 35 to 45% narrower than by G₀W₀ in our tests."], "caution": "Some of these results are doubtful; see the notes after them.", "structure": {"cell": {"a": 8.629, "b": 6.146, "c": 11.831, "beta": 100.09}, "sites": [["C", "2a", 0.0165, 0, 0.0866], ["C", "2a", 0.0403, 0.8208, 0.8118], ["C", "2a", 0.0919, 0.6296, 0.8699], ["C", "2a", 0.1177, 0.3798, 0.2024], ["C", "2a", 0.1232, 0.7107, 0.4637], ["C", "2a", 0.1427, 0.9049, 0.3899], ["C", "2a", 0.1737, 0.0606, 0.0993], ["C", "2a", 0.2253, 0.2504, 0.1582], ["C", "2a", 0.2597, 0.5497, 0.8826], ["C", "2a", 0.2819, 0.4149, 0.7782], ["C", "2a", 0.2785, 0.4482, 0.5765], ["C", "2a", 0.4288, 0.3192, 0.5845], ["C", "2a", 0.4367, 0.2876, 0.7947], ["C", "2a", 0.4451, 0.1606, 0.6848], ["H", "2a", 0.0226, 0.3509, 0.9585], ["H", "2a", 0.0297, 0.9823, 0.3585], ["H", "2a", 0.0375, 0.5937, 0.4188], ["H", "2a", 0.0839, 0.7612, 0.5428], ["H", "2a", 0.1234, 0.9221, 0.7769], ["H", "2a", 0.157, 0.5284, 0.248], ["H", "2a", 0.1934, 0.8587, 0.3152], ["H", "2a", 0.1743, 0.3419, 0.5598], ["H", "2a", 0.1841, 0.2979, 0.7608], ["H", "2a", 0.2193, 1.0244, 0.4397], ["H", "2a", 0.2543, 0.9605, 0.0611], ["H", "2a", 0.2814, 0.4397, 0.9565], ["H", "2a", 0.3481, 0.2981, 0.1678], ["H", "2a", 0.3501, 0.8612, 0.6798], ["H", "2a", 0.3945, 0.0112, 0.8729], ["H", "2a", 0.4393, 0.6989, 0.975], ["H", "2a", 0.431, 0.232, 0.5046], ["H", "2a", 0.4424, 0.5745, 0.3069], ["H", "2a", 0.4723, 0.9328, 0.4028], ["H", "2a", 0.4657, 0.9035, 0.189], ["O", "2a", 0.2763, 0.5595, 0.6834], ["O", "2a", 0.2734, 0.6052, 0.4924], ["O", "2a", 0.3168, 0.0109, 0.6655], ["O", "2a", 0.3726, 0.7219, 0.8997], ["O", "2a", 0.4511, 0.1484, 0.8918]], "relaxed_in": "r²SCAN+rVV10", "starting_structure": "a measured one from the Crystallography Open Database"}, "values": {"sites": {"C1": {"Vzz_1e21_V_per_m2": 3.0, "asymmetry": 0.06}, "C2": {"Vzz_1e21_V_per_m2": 2.98, "asymmetry": 0.04}, "C3": {"Vzz_1e21_V_per_m2": 2.73, "asymmetry": 0.4}, "C4": {"Vzz_1e21_V_per_m2": 2.95, "asymmetry": 0.15}, "C5": {"Vzz_1e21_V_per_m2": 4.17, "asymmetry": 0.1}, "C6": {"Vzz_1e21_V_per_m2": 0.64, "asymmetry": 0.25}, "C7": {"Vzz_1e21_V_per_m2": 2.93, "asymmetry": 0.17}, "C8": {"Vzz_1e21_V_per_m2": 2.89, "asymmetry": 0.16}, "C9": {"Vzz_1e21_V_per_m2": 3.6, "asymmetry": 0.29}, "C10": {"Vzz_1e21_V_per_m2": 3.73, "asymmetry": 0.14}, "C11": {"Vzz_1e21_V_per_m2": -3.79, "asymmetry": 0.77}, "C12": {"Vzz_1e21_V_per_m2": -0.55, "asymmetry": 0.39}, "C13": {"Vzz_1e21_V_per_m2": 3.85, "asymmetry": 0.14}, "C14": {"Vzz_1e21_V_per_m2": 3.45, "asymmetry": 0.15}, "H1": {"Vzz_1e21_V_per_m2": 2.83, "asymmetry": 0.07, "isotope": "2H", "quadrupole_coupling_size_MHz": 0.196, "highest_NQR_line_MHz": 0.15}, "H2": {"Vzz_1e21_V_per_m2": 2.81, "asymmetry": 0.02, "isotope": "2H", "quadrupole_coupling_size_MHz": 0.194, "highest_NQR_line_MHz": 0.147}, "H3": {"Vzz_1e21_V_per_m2": 2.59, "asymmetry": 0.07, "isotope": "2H", "quadrupole_coupling_size_MHz": 0.179, "highest_NQR_line_MHz": 0.138}, "H4": {"Vzz_1e21_V_per_m2": 2.64, "asymmetry": 0.07, "isotope": "2H", "quadrupole_coupling_size_MHz": 0.183, "highest_NQR_line_MHz": 0.14}, "H5": {"Vzz_1e21_V_per_m2": 2.79, "asymmetry": 0.07, "isotope": "2H", "quadrupole_coupling_size_MHz": 0.193, "highest_NQR_line_MHz": 0.148}, "H6": {"Vzz_1e21_V_per_m2": 2.91, "asymmetry": 0.07, "isotope": "2H", "quadrupole_coupling_size_MHz": 0.201, "highest_NQR_line_MHz": 0.154}, "H7": {"Vzz_1e21_V_per_m2": 2.83, "asymmetry": 0.03, "isotope": "2H", "quadrupole_coupling_size_MHz": 0.195, "highest_NQR_line_MHz": 0.148}, "H8": {"Vzz_1e21_V_per_m2": 2.52, "asymmetry": 0.04, "isotope": "2H", "quadrupole_coupling_size_MHz": 0.174, "highest_NQR_line_MHz": 0.132}, "H9": {"Vzz_1e21_V_per_m2": 2.54, "asymmetry": 0.06, "isotope": "2H", "quadrupole_coupling_size_MHz": 0.176, "highest_NQR_line_MHz": 0.134}, "H10": {"Vzz_1e21_V_per_m2": 2.84, "asymmetry": 0.01, "isotope": "2H", "quadrupole_coupling_size_MHz": 0.196, "highest_NQR_line_MHz": 0.148}, "H11": {"Vzz_1e21_V_per_m2": 2.87, "asymmetry": 0.06, "isotope": "2H", "quadrupole_coupling_size_MHz": 0.198, "highest_NQR_line_MHz": 0.151}, "H12": {"Vzz_1e21_V_per_m2": 2.58, "asymmetry": 0.08, "isotope": "2H", "quadrupole_coupling_size_MHz": 0.178, "highest_NQR_line_MHz": 0.137}, "H13": {"Vzz_1e21_V_per_m2": 2.85, "asymmetry": 0.06, "isotope": "2H", "quadrupole_coupling_size_MHz": 0.197, "highest_NQR_line_MHz": 0.15}, "H14": {"Vzz_1e21_V_per_m2": 3.91, "asymmetry": 0.13, "isotope": "2H", "quadrupole_coupling_size_MHz": 0.27, "highest_NQR_line_MHz": 0.212}, "H15": {"Vzz_1e21_V_per_m2": 3.44, "asymmetry": 0.15, "isotope": "2H", "quadrupole_coupling_size_MHz": 0.238, "highest_NQR_line_MHz": 0.187}, "H16": {"Vzz_1e21_V_per_m2": 3.25, "asymmetry": 0.18, "isotope": "2H", "quadrupole_coupling_size_MHz": 0.225, "highest_NQR_line_MHz": 0.179}, "H17": {"Vzz_1e21_V_per_m2": 2.81, "asymmetry": 0.02, "isotope": "2H", "quadrupole_coupling_size_MHz": 0.194, "highest_NQR_line_MHz": 0.147}, "H18": {"Vzz_1e21_V_per_m2": 2.65, "asymmetry": 0.07, "isotope": "2H", "quadrupole_coupling_size_MHz": 0.183, "highest_NQR_line_MHz": 0.14}, "H19": {"Vzz_1e21_V_per_m2": 2.76, "asymmetry": 0.02, "isotope": "2H", "quadrupole_coupling_size_MHz": 0.191, "highest_NQR_line_MHz": 0.144}, "H20": {"Vzz_1e21_V_per_m2": 2.65, "asymmetry": 0.08, "isotope": "2H", "quadrupole_coupling_size_MHz": 0.183, "highest_NQR_line_MHz": 0.141}, "O1": {"Vzz_1e21_V_per_m2": -18.3, "asymmetry": 0.86, "Vzz_axis": "at 89° to its shortest bond (to C)", "isotope": "17O", "quadrupole_coupling_size_MHz": 11.3, "highest_NQR_line_MHz": 3.06}, "O2": {"Vzz_1e21_V_per_m2": 17.4, "asymmetry": 0.99, "isotope": "17O", "quadrupole_coupling_size_MHz": 10.8, "highest_NQR_line_MHz": 2.86}, "O3": {"Vzz_1e21_V_per_m2": 16.4, "asymmetry": 0.98, "isotope": "17O", "quadrupole_coupling_size_MHz": 10.2, "highest_NQR_line_MHz": 2.7}, "O4": {"Vzz_1e21_V_per_m2": -15.9, "asymmetry": 0.97, "Vzz_axis": "at 89° to the line to its nearest atom, an H", "isotope": "17O", "quadrupole_coupling_size_MHz": 9.87, "highest_NQR_line_MHz": 2.62}, "O5": {"Vzz_1e21_V_per_m2": -16.5, "asymmetry": 0.89, "Vzz_axis": "at 89° to the line to its nearest atom, an H", "isotope": "17O", "quadrupole_coupling_size_MHz": 10.2, "highest_NQR_line_MHz": 2.76}}}, "ground_state": {"method": "r²SCAN+rVV10", "program": "dft", "energy_above_hull_meV_per_atom": 173, "magnetic_order": "none"}, "notes_on_the_results": {"notes": ["By Löwdin's projections, O1's p orbital along the axis of Vzz holds 1.89 electrons, and the two across it 1.43 each on average; O2's p orbital along the axis of Vzz holds 1.25 electrons, and the two across it 1.74 each on average; O5's p orbital along the axis of Vzz holds 1.93 electrons, and the two across it 1.50 each on average. These counts move charge from anions to cations, so they compare only between sites with like neighbours, and to about 0.03 electron. In our tests such counts followed large changes of a gradient, but not always those of about 10%.", "Where the asymmetry is near 1, Vzz's sign and axis say little.", "The remaining notes are on the crystal's structure and ground state.", "Its volume ends 8% smaller than in the measured structure from which it began. The calculation leaves out thermal and zero-point expansion."]}, "run_times": {"this_property": ["r²SCAN+rVV10 single point with electric field gradients (78 atoms, 60 k-points): 23 s on 16 vCPUs (AMD EPYC).", "r²SCAN+rVV10 single point (78 atoms, 60 k-points): 26 s on 16 vCPUs (AMD EPYC).", "Together these used 13 vCPU-minutes."]}}